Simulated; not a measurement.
{"formula": "C5H5N3O4", "space_group": "P2_1/c", "property": "spin–orbit splittings at the band edges", "method": {"name": "r²SCAN with spin–orbit coupling", "program": "dft", "known_error": "In our tests on 11 semiconductors with no atom heavier than tellurium, r²SCAN's split-off energies were typically 5% under the measured ones (in Carrier and Wei, arXiv:cond-mat/0403409), while its gaps are usually too narrow, and its spin splittings have had only one test against measurement (Sakano et al., arXiv:1205.3005)."}, "notes": ["The bands, and so the gap, were made self-consistent with spin–orbit coupling, with no atom moved.", "The crystal has an inversion, which with time reversal keeps every level twofold, so no band's spins are split.", "Coordinates of k are in the reciprocal axes of the conventional cell.", "The remaining notes are on the crystal's structure and ground state.", "In a crystal of molecules, the gap in r²SCAN+rVV10 was typically 35 to 45% narrower than by G₀W₀ in our tests."], "caution": "The crystal's structure or ground state is in some doubt; see the notes after the results.", "structure": {"cell": {"a": 5.016, "b": 10.805, "c": 11.433, "beta": 97.72}, "sites": [["C", "4e", -0.0095, 0.0548, 0.327], ["C", "4e", 0.2121, 0.5358, 0.3776], ["C", "4e", 0.1804, 0.1697, 0.1701], ["C", "4e", 0.3736, 0.1849, 0.378], ["C", "4e", 0.3769, 0.219, 0.2631], ["H", "4e", 0.1275, 0.0447, 0.9166], ["H", "4e", 0.2704, 0.6044, 0.4456], ["H", "4e", 0.1894, 0.0816, 0.4945], ["H", "4e", 0.3835, 0.5078, 0.3353], ["H", "4e", 0.5174, 0.2195, 0.4491], ["O", "4e", 0.1767, 0.0157, 0.6408], ["O", "4e", 0.1664, 0.1896, 0.0648], ["O", "4e", 0.272, 0.6517, 0.6754], ["O", "4e", 0.3773, 0.6789, 0.8633], ["N", "4e", -0.0106, 0.0908, 0.2118], ["N", "4e", 0.1912, 0.1057, 0.4074], ["N", "4e", 0.4135, 0.6989, 0.7609]], "relaxed_in": "r²SCAN+rVV10", "starting_structure": "a measured one from the Crystallography Open Database"}, "values": {"r²SCAN_gap_without_the_coupling_eV": 3.08, "r²SCAN_gap_with_the_coupling_eV": 3.08, "valence_top_at": "Γ", "conduction_bottom_at": "near k = (0.37, 0, 0.25)", "valence_spin_splitting_meV": 0, "valence_spin_splitting_coefficient_α_eV_Å": 0, "conduction_spin_splitting_meV": 0, "conduction_spin_splitting_coefficient_α_eV_Å": 0}, "ground_state": {"method": "r²SCAN+rVV10", "program": "dft", "energy_above_hull_meV_per_atom": 341, "magnetic_order": "none"}, "notes_on_the_results": {"notes": ["Without the coupling, neither edge is a threefold level that lies clear of the other bands, so no split-off energy is given.", "The remaining notes are on the crystal's structure and ground state.", "The crystal's relaxation moved far from the starting structure.", "Its volume ends 9% smaller and its cell's a ends 13% shorter than in the measured structure from which it began. The calculation leaves out thermal and zero-point expansion."]}, "run_times": {"this_property": ["r²SCAN single point, 2 runs (68 atoms): 11 s (72 k-points) and 14 s (20 k-points) on 16 vCPUs.", "r²SCAN single point with band energies, 2 runs (68 atoms, 20 k-points): 8 s (bands at 15 k-points) and 15 s (bands at 67 k-points) on 16 vCPUs (AMD EPYC).", "r²SCAN+SOC single point with band energies (68 atoms, 20 k-points, with a search for the band edges over many further k-points): 55 s on 16 vCPUs (Intel Xeon).", "Together these used 27 vCPU-minutes."]}}